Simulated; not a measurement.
{"formula": "Li4ErTm3Te8", "space_group": "R-3m", "property": "relaxed structure and formation energy", "method": {"name": "r²SCAN+rVV10", "program": "our DFT code"}, "notes": ["A learned potential took the relaxation's first steps, and DFT finished it. No distortion of lower symmetry was looked for, except any that an order of spins or orbitals brings, so the crystal may be unstable against one.", "The values with spin–orbit coupling rest on a further run, with no atom moved. All the others leave it out. In our tests on six compounds, our DFT code and VASP differed by 0.01 eV per atom on average in the coupling's effect on the formation energy.", "The hull is built from a list of measured and predicted phases of these elements, in the same method. Most of those were relaxed by a learned potential and then loosely by DFT, which in a few left the potential's cell as it was.", "A label such as Li1 counts that element's sites, in the structure's order.", "The formation energy is relative to bcc Li, hcp Er (taken without spin, though weak 5d moments would lower that metal by about 20 meV per atom in r²SCAN with 4f frozen), hcp Tm (taken without spin, though weak 5d moments would lower that metal by about 25 meV per atom in r²SCAN with 4f frozen) and trigonal Te.", "Our list of phases has no other structure of this formula, so none was compared.", "Er and Tm are calculated as trivalent, with their 4f electrons held in the core, so those moments and levels are left out. Their PAW files are pslibrary's, regenerated with an added f projector that was set by agreement with VASP.", "Holding 4f in the core leaves false steps in formation energy from one lanthanide to the next. The energy above the hull mostly cancels these steps. A frozen 4f shell overstates the lanthanides' contraction. In our r²SCAN tests against measured cells, insulators' volumes were typically 2% too large with Pr or Nd and 1 to 2% too small with Dy to Tm, against 0.5% too large with Y, La or Lu. Tm's empty 4f level may really lie below the conduction band, and narrow the gap.", "The gap in r²SCAN+rVV10 is typically 20 to 30% too narrow, by our tests.", "With spin–orbit coupling a gap in r²SCAN+rVV10 is usually too narrow, so it needn't be nearer the real one than the gap without.", "Its values with spin–orbit coupling are our DFT code's without it, plus the changes that VASP finds in r²SCAN, since our DFT code can't add it with our PAW files that hold 4f electrons in the core."], "caution": "Some of these results are doubtful; see the notes after them.", "structure": {"cell": {"a": 8.547, "c": 20.993}, "sites": [["Li", "3a", 0, 0, 0], ["Li", "9e", 0.5, 0, 0], ["Er", "3b", 0, 0, 0.5], ["Tm", "9d", 0.5, 0, 0.5], ["Te", "6c", 0, 0, 0.2505], ["Te", "18h", 0.1662, 0.8338, 0.0827]], "relaxed_in": "r²SCAN+rVV10", "before_relaxation": {"source": "a calculated one from the Alexandria database", "space_group": "R-3m", "cell": {"a": 8.609, "c": 21.142}, "sites": [["Li", "3a", 0, 0, 0], ["Li", "9e", 0.5, 0, 0], ["Er", "3b", 0, 0, 0.5], ["Tm", "9d", 0.5, 0, 0.5], ["Te", "6c", 0, 0, 0.2508], ["Te", "18h", 0.1662, 0.8338, 0.0824]]}}, "values": {"formation_energy_eV_per_atom": -1.505, "energy_above_hull_meV_per_atom": 3, "band_gap_eV": 1.3, "density_g_per_cm3": 6.46, "volume_Å3_per_atom": 27.67, "magnetic_order_without_4f_moments": "none", "formation_energy_with_spin_orbit_eV_per_atom": -1.491, "band_gap_with_spin_orbit_eV": 0.99, "dimensions_of_bonding": 3, "is_polar": false, "nearest_neighbours_Å": {"Li–Te": 3.01, "Tm–Te": 3.03, "Er–Te": 3.04}, "neighbours": {"Li1": "6 Te at 3.01 Å [LiTe₆ octahedron]", "Li2": "6 Te at 3.02 Å [LiTe₆ octahedron]", "Er": "6 Te at 3.04 Å [ErTe₆ octahedron]", "Tm": "6 Te at 3.03 Å [TmTe₆ octahedron]", "Te1": "3 Li at 3.02 Å and 3 Tm at 3.03 Å", "Te2": "3 Li (1 at 3.01 and 2 at 3.02 Å), 2 Tm at 3.03 Å and 1 Er at 3.04 Å"}, "lowest_mixture_of_other_formulas": [{"formula": "LiTmTe2", "space_group": "P-3m1", "share_of_atoms": 0.75, "formation_energy_eV_per_atom": -1.508, "structure_is_from": "Alexandria"}, {"formula": "LiErTe2", "space_group": "R-3m", "share_of_atoms": 0.25, "formation_energy_eV_per_atom": -1.51, "structure_is_by_analogy": true}], "energy_above_that_mixture_meV_per_atom": 3}, "notes_on_the_results": {"notes": ["Through its 6 Te, Li1 shares edges with 6 Li and 6 Tm, and corners with 6 Er. Through its 6 Te, Li2 shares edges with 6 Li, 2 Er and 4 Tm, and corners with 6 Tm. Through its 6 Te, Er shares edges with 6 Li and 6 Tm, and corners with 6 Li. Through its 6 Te, Tm shares edges with 6 Li, 2 Er and 4 Tm, and corners with 6 Li.", "No moments survive from a start with parallel spins.", "Whether the band gap is direct is left open, since the calculated cell is nearly 4 copies of a smaller one, whose bands it folds together.", "In VASP's r²SCAN, the gap with spin–orbit coupling is 1.01 eV, against 1.33 eV without it. Its band edges weren't searched for again with spin–orbit coupling, so its gap with that may be too wide."], "on_the_method": {"known_error": "On compounds with a large volume per atom in our tests, it missed measured formation enthalpies by 0.06 eV per atom and volumes by 1.7% on average. Its competing phases and elements may have used any of our builds. Put on one zero, their energies agreed within 0.13 meV per atom in nine of ten, but about one magnetic run in fifty ended in another state."}}, "run_times": {"relaxation_and_ground_state": ["The learned potential PET-OMat, first guess at the structure, which DFT may not use (16 atoms): 8 s on 4 vCPUs (Intel Xeon).", "Our DFT code, r²SCAN+rVV10 single point, 2 runs (16 atoms): 34 s (3×3×3 k-mesh, spin-polarised) and 36 s (108 k-points) on 4 vCPUs (Intel Xeon).", "Our DFT code, r²SCAN+rVV10 relaxation (16 atoms, 3×3×3 k-mesh, 5 steps): 12 s on 16 vCPUs (Intel Xeon).", "Our DFT code, r²SCAN+rVV10 single point with band energies (16 atoms, 3×3×3 k-mesh, bands at 35 k-points): 18 s on 16 vCPUs (Intel Xeon).", "Our DFT code, r²SCAN+rVV10 single point with band energies (16 atoms, 3×3×3 k-mesh, bands at 3 k-points): 19 s on 4 vCPUs (Intel Xeon)."]}}